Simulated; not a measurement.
{"formula": "Cu2HgSiTe2S2", "space_group": "C2", "property": "point defect", "of": {"defect": "Al on Si's site"}, "method": {"name": "r²SCAN supercell at one k-point, searched from several starting structures in PBEsol, corrected for its size, and set against HSE06's band edges", "program": "VASP 6.6.1, with our DFT code for the band edges and the permittivity, and pydefect 0.10.1 for the correction", "known_error": "Twenty-four acceptors' levels were 0.26 eV from measured ones on average, and mostly too deep; formation energies were 0.5 eV off for Schottky and Frenkel pairs, nearly all in halides, and a like calculation of neutral oxygen vacancies was 0.8 eV off."}, "notes": ["Charges from +1 to −1 were calculated, in a supercell of 48 atoms whose images lie 10.8 Å apart. There, at one mean-value k-point, away from Γ, VASP relaxed eight defect structures with PBEsol, and then, with r²SCAN, the best at each charge that the defect held. A relaxation stops, often at its first step in the second functional, once it is predicted to gain under 4 meV more in the first or 8 meV in the second, and that gain is counted. One that runs out of steps may have up to 50 meV left. The size correction (after Kumagai and Oba) uses a static permittivity of 12.1 to 15.4 by axis, from our DFT code's perturbation theory with r²SCAN. That functional gives this crystal a direct gap of only 0.39 eV, so the permittivity is a rough one, from a coarse k-mesh that avoids the points of high symmetry.", "Only the nearest neighbours are listed, so longer bonds may be left out.", "The remaining notes are on the crystal's structure and ground state.", "r²SCAN puts Cu's and Ag's filled d levels too high, so such a compound's gap is typically 0.6 to 1.1 eV too narrow, and can close."], "caution": "Some of these results are doubtful; see the notes after them.", "structure": {"cell": {"a": 12.314, "b": 5.816, "c": 5.8, "beta": 116.01}, "sites": [["Cu", "4c", 0.2499, 0, 0.3033], ["Hg", "2a", 0, 0.5007, 0], ["Si", "2b", 0, 0.0482, 0.5], ["Te", "4c", 0.1412, 0.7927, 0.861], ["S", "4c", 0.1261, 0.2376, 0.4032]], "relaxed_in": "r²SCAN", "starting_structure": "a calculated one from the Open Quantum Materials Database"}, "values": {"host_band_gap_eV": 1.01, "stable_charges": [0, -1], "transition_levels": [{"charges": "0/-1", "above_valence_band_eV": 0.02, "below_conduction_band_eV": 0.99, "kind": "shallow acceptor"}], "formation_energy_with_fermi_level_at_valence_band_top_eV": {"0": 1.01, "-1": 1.04}, "formation_energy_with_fermi_level_in_mid_gap_eV": 0.53, "growth_for_these_energies": {"favours_the_defect": "most", "chemical_potentials_from_elements_at_0_K_eV": {"Al": -1.86, "Si": -0.28}, "in_equilibrium_with": ["the phases into which the crystal would decompose, in its place", "solid Cu₄Si from our own calculations", "solid SiS₂ from the Materials Project", "solid Cu₅Si₂S₇ (structure by analogy)", "solid CuAlS₂ from the Materials Project"]}}, "ground_state": {"method": "r²SCAN", "program": "our DFT code", "energy_above_hull_meV_per_atom": 76, "magnetic_order": "none"}, "notes_on_the_results": {"notes": ["Aligned by the mean electrostatic potential, HSE06's valence-band top lies 0.51 eV below r²SCAN's, and its conduction-band bottom 0.12 eV above r²SCAN's, whose gap is 0.39 eV with the supercell's settings. These values leave out spin–orbit coupling, which narrows the ground state's gap by 0.04 eV. Unless it is said below, a deep level stays put while those edges move, so its depth changes by that edge's shift.", "The level (0/−1) is shallow: no deeper state of its hole was found by a search that began in PBEsol, and a hydrogen-like model with a calculated band mass of 0.34 free-electron masses binds it by roughly 0.023 eV.", "At a charge of −1, it has 2 S at 2.25 Å and 2 Te at 2.60 Å, where Si had 2 S at 2.17 Å and 2 Te at 2.53 Å.", "These energies put the crystal 76 meV per atom above its competing phases of other formulas, so it is taken as level with them, which narrows the chemical potentials' range or fixes them.", "With the Fermi level at the valence-band top, the formation energy is 1.47 eV at a charge of +1. By these runs that charge is never stable, and in a larger cell the defect may not keep it.", "No growth is in equilibrium with so unstable a crystal. Its own atoms' chemical potentials are on average 0.08 eV higher than those that are used, and one element's may be many times that, which would shift the formation energies, but not the levels."]}, "run_times": {"this_property": ["Our DFT code, r²SCAN single point (8 atoms, 48 k-points): 9 s on 4 vCPUs (AMD EPYC).", "Our DFT code, HSE06 single point with band energies (8 atoms, 75 k-points, bands at 2 k-points): 3.2 min on 16 vCPUs (Intel Xeon).", "Our DFT code, r²SCAN single point with band energies (8 atoms, 5×5×5 k-mesh, bands at 4 k-points): 17 s on 4 vCPUs (AMD EPYC).", "Our DFT code, r²SCAN DFPT permittivity and Born charges with their ground state (8 atoms, 50 k-points): 2.5 min on 16 vCPUs (AMD EPYC).", "Our DFT code, r²SCAN DFPT Γ-point phonons with their ground state (8 atoms, 50 k-points): 13 min on 16 vCPUs (Intel Xeon).", "pydefect, finite-size charge corrections, 8 runs: 2 to 3 s each on 4 vCPUs (AMD EPYC), summing to 20 s.", "Its runs, timed or not, include those on the perfect crystal, and any on an element, but not those behind its hull of competing phases."]}}